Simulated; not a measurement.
{"formula": "SrScInBr6", "space_group": "P-31c", "property": "orbital make-up of the electronic states", "method": {"name": "r²SCAN+rVV10, with Löwdin's projections of the states", "program": "our DFT code", "known_error": "In our tests on 61 crystals, our DFT code and VASP agreed within 0.05 eV on a centre and 1 point on a share nine times in ten, but another choice of orbitals often changes a share by 10 to 60% of itself, and typically moves a centre by 0.1 eV, or by 0.3 for an early metal's d and 0.7 for a metal's p."}, "notes": ["Our DFT code projects the states on free atoms' orbitals, made orthogonal by Löwdin's method, and our own script averages over energy, so counts and shares are approximate.", "A shell's centre is the mean energy of the middle 80% of its filled states, over all its element's atoms, and its marks are the means around their 10% and 90% points. Its count includes its share of the bonds, so a formally empty shell has one too.", "Energies are from the valence-band top, and states are counted down to −17 eV. A shell may have gaps between its marks, so its centre is a mean and needn't be a level. Weight in a distant band can pull a mark far out, and the centre too.", "The shares of the highest filled and the lowest empty state are means over any states that are degenerate with them. Those within 0.3 eV can differ, since a flatter band nearby can outweigh that state.", "The rest of the states lies in shells that aren't named, such as most elements' outer s, or in no orbital, as between the atoms. Most metals' empty p shells aren't projected on, so their neighbours' counts and shares take in part of that weight.", "The empty d shell of Sr is projected on for the shares, and not for the counts.", "The d shells of Sr and Sc are wide enough to take in part of the neighbours' states, so their weight in the filled states can be too high.", "These states are calculated without spin–orbit coupling, which would split Br 4p and In 5p.", "The remaining notes are on the crystal's structure and ground state.", "The gap of a halide in r²SCAN+rVV10 is typically 25 to 35% too narrow, by our tests."], "values": {"filled_shells": {"Sc 3d": {"electrons_per_atom": 1.5, "centre_eV": null, "lower_mark_eV": null, "upper_mark_eV": -1.9}, "In 5s": {"electrons_per_atom": 1.9, "centre_eV": -2.36, "lower_mark_eV": -4.7, "upper_mark_eV": -0.4}, "In 5p": {"electrons_per_atom": 0.8, "centre_eV": null, "lower_mark_eV": null, "upper_mark_eV": -2.2}, "Br 4p": {"electrons_per_atom": 5.5, "centre_eV": -2.62, "lower_mark_eV": -3.8, "upper_mark_eV": -1.6}}, "shares_within_0.3_eV_of_the_valence_band_top_percent": {"Br 4p": 51, "In 5s": 44, "Sc 3d": 2, "Sr 4d": 1, "the rest": 3}, "shares_within_0.3_eV_of_the_conduction_band_bottom_percent": {"Sc 3d": 85, "Br 4p": 8, "In 5p": 3, "Sr 4d": 1, "the rest": 3}, "shares_of_the_highest_filled_state_percent": {"Br 4p": 54, "In 5s": 44, "the rest": 2}, "shares_of_the_lowest_empty_state_percent": {"Sc 3d": 83, "In 5p": 10, "Br 4p": 3, "Sr 4d": 1, "the rest": 3}}, "structure": {"cell": {"a": 7.455, "c": 13.092}, "sites": [["Sr", "2c", "1/3", "2/3", 0.25], ["Sc", "2d", "2/3", "1/3", 0.25], ["In", "2b", 0, 0, 0], ["Br", "12i", 0.0379, 0.3853, 0.6306]], "relaxed_in": "r²SCAN+rVV10", "starting_structure": "a calculated one from the Alexandria database"}, "ground_state": {"method": "r²SCAN+rVV10", "program": "our DFT code", "energy_above_hull_meV_per_atom": 49, "magnetic_order": "none"}, "notes_on_the_results": {"notes": ["Part of Sc 3d lies far down, among the s bands, which pull its lower mark down to −9.5 eV, and can pull its centre too, which comes out at −3.17 eV, so neither is given as a value.", "Part of In 5p lies far down, among the s bands, which pull its lower mark down to −14.7 eV, and can pull its centre too, which comes out at −5.09 eV, so neither is given as a value."]}, "run_times": {"this_property": ["Our DFT code, r²SCAN+rVV10 single point with density of states, 2 runs (18 atoms, 48 k-points, 405-point k-mesh for the density of states): 23 to 36 s each on 16 vCPUs.", "Of these, the runs added for the analysis of the shells (methods run: r²SCAN+rVV10) used 6.1 vCPU-minutes.", "Of these, the runs added for the analysis of the band edges (methods run: r²SCAN+rVV10) used 9.6 vCPU-minutes.", "A calculation may also rest on runs that weren't added for it."]}}